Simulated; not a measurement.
{"material": "amorphous SiO₂/largely crystalline HfO₂ with an oxide layer of 50% Sr and 50% Zr", "family": "dipole layers between amorphous silica and largely crystalline hafnia", "design": {"dopant": "Zr", "codopant": "Sr", "share": 50}, "added_cations_1e14_per_cm2": {"Sr": 3.63, "Zr": 3.63}, "method": "Learned potentials made this structure. NEP89 quenched the two films, and PET-MAD relaxed them, and then, with every mass set to 25 u, melted the middle of the stack at 5000 K, held it at 3200 K for 4.5 ps, cooled it to 1400 K in 9 ps and then to 100 K, and relaxed it. r²SCAN at 500 eV (PAW, Γ point, dipole correction) then relaxed it for up to 12 steps, towards 0.12 eV/Å. Atoms tagged 0 stayed where the potentials put them, and those tagged 2 moved as one body. The undoped stacks' and crystalline oxides' values were calculated beforehand in the DFT code, with the same PAW files. A threshold shift is the vacuum step of a blank, which is the same stack with a layer of HfO₂, less this stack's.", "check_against_measurements": "This method missed its check: for six elements, differences between mean shifts were 0.32 V off, where 0.25 was allowed and predicting no change gives 0.44. That supports a large change's direction, and not its size. The other quantities are unchecked. Measured with Sr alone, in other stacks: the most negative of five caps of unknown dose (Kirsch et al., Applied Physics Letters, 2008), whose shifts were 0.25 to 0.6 V in size (Sivasubramani et al., VLSI Symposium 2007). No measured shift was compared for Zr.", "limits": "There is no silicon channel, gate metal or fixed charge, and the layer was put at the interface by hand. The potentials have no explicit long-range electrostatics. PET-MAD's energies favour large dipoles more than r²SCAN's do, so it probably exaggerates differences between layers. The slab's free faces can set its gap. The melt's height is fixed by an assumed volume for each oxide, which the added thickness mostly repeats.", "note": "This is one small glass. Its step scatters from glass to glass by 0.6 to 1.2 V, depending on the layer, so only the mean of many is a prediction. A state's shares are as the DFT code divides it among the atoms, and another division would give other shares.", "zero_of_the_shifts": "The blank only adds HfO₂ to HfO₂, which should shift nothing, yet its vacuum step lies 0.26 ± 0.05 V from that of the stack with no layer, for an unknown cause. So the zero of these shifts is unsure by about that much, and those from the blank were mostly more negative than the measured ones.", "threshold_shift_of_all_cells_V": {"mean": -0.602, "standard_error": 0.078, "cells": 128, "mean_from_the_stack_with_no_layer": -0.338}, "r2SCAN": {"vacuum_step_hafnia_less_silica_eV": -1.494, "slab_gap_eV": 4.368, "highest_filled_state_shares": {"O": 0.96, "Si": 0.0, "Hf": 0.04, "Sr": 0.0, "Zr": 0.0}, "lowest_empty_state_shares": {"O": 0.39, "Si": 0.0, "Hf": 0.36, "Sr": 0.01, "Zr": 0.24}, "threshold_shift_V": -0.451, "largest_force_left_eV_per_angstrom": 0.078, "dopants": {"Sr": {"effective_coordination_number": 6.26, "oxygen_bond_angstrom": 2.588, "share_of_its_oxygens_on_Si": 0.48, "share_of_its_oxygens_on_Hf": 0.57}, "Zr": {"effective_coordination_number": 5.22, "oxygen_bond_angstrom": 2.084, "share_of_its_oxygens_on_Si": 0.37, "share_of_its_oxygens_on_Hf": 0.53}}, "Si_O_Si_bridges": 42, "oxygens_on_one_Si": 12, "O_O_bonds": 0}, "structure_from_the_learned_potentials": {"cell_angstrom": [10.5, 10.5, 29.0], "elements": "O O O O O Si Si O Si Si Si Si O O O O O O Si O O O Si O Si Si O Si Si O O O O O O Si O O O O Si O O O O Si Si Si O O O Si Si Si O O O O O O O Si O O O Si O O Si Si O O Hf Hf O Hf Hf O Hf O O O O O Hf O O O O Hf O O Hf Hf Hf Hf Hf O Hf O O Hf Hf O O O O O O O O Hf O O Hf O Hf O O O O O Hf O O Hf O O O O O Hf O O O O Hf O Hf O O O Hf O O O Sr O O O Zr O O O O O O Sr Sr Zr Zr O Sr Zr", "tags": "11100010101011010011110001001100010111001110101101010011110111000111000021212112221112111112212111112221211122222222222121111112212221112112122211111111111111111111", "positions_angstrom": [[7.35, 0.46, 9.858], [0.963, 7.974, 9.298], [4.939, 7.679, 12.746], [3.056, 2.138, 5.222], [9.836, 2.84, 7.515], [6.588, 8.017, 8.472], [7.662, 6.533, 10.774], [6.633, 6.939, 7.268], [2.583, 8.217, 9.18], [5.746, 5.693, 6.78], [6.35, 3.488, 11.207], [9.728, 3.36, 5.96], [9.388, 9.578, 10.546], [3.902, 1.511, 13.728], [7.892, 8.933, 8.317], [8.972, 6.5, 9.783], [4.562, 0.267, 6.389], [6.863, 2.815, 7.455], [3.438, 7.697, 12.152], [1.34, 2.039, 14.192], [7.31, 2.275, 11.72], [6.499, 7.27, 9.917], [1.737, 2.535, 6.056], [1.404, 1.349, 7.132], [3.181, 6.99, 6.635], [0.107, 6.61, 9.662], [0.522, 5.616, 8.464], [4.098, 9.515, 7.256], [10.428, 1.968, 13.43], [2.975, 6.208, 17.681], [2.936, 9.624, 8.408], [5.341, 8.984, 8.145], [10.031, 4.957, 6.086], [1.868, 4.098, 10.93], [1.696, 6.51, 6.234], [1.38, 2.547, 10.882], [2.755, 1.785, 11.354], [2.265, 7.252, 15.214], [3.284, 7.019, 8.27], [5.412, 4.876, 8.141], [2.825, 2.198, 14.784], [0.753, 1.889, 9.541], [3.289, 8.193, 10.626], [1.871, 3.975, 6.824], [3.01, 6.102, 12.244], [6.883, 3.196, 5.86], [1.583, 5.294, 12.024], [1.455, 8.391, 14.298], [3.531, 8.483, 6.133], [0.147, 2.499, 11.92], [0.426, 2.668, 5.1], [4.154, 1.855, 12.163], [5.512, 3.273, 8.255], [0.095, 1.511, 8.087], [8.226, 9.17, 14.625], [8.072, 7.314, 12.127], [0.559, 6.252, 11.176], [0.949, 4.969, 13.438], [6.562, 4.777, 5.731], [6.946, 6.689, 14.587], [9.412, 2.941, 14.236], [8.596, 10.089, 9.21], [9.449, 0.382, 7.99], [4.343, 6.039, 6.055], [8.344, 2.953, 5.252], [6.802, 0.718, 11.367], [5.711, 3.005, 9.809], [5.171, 0.794, 11.492], [0.892, 5.282, 6.926], [4.426, 1.811, 6.013], [4.299, 2.592, 7.436], [5.72, 2.302, 5.165], [7.352, 1.778, 23.47], [0.355, 2.826, 19.627], [2.099, 0.634, 23.889], [9.77, 5.741, 18.548], [3.851, 1.784, 23.47], [5.826, 9.64, 20.242], [0.105, 8.601, 19.613], [2.096, 5.888, 23.897], [0.349, 3.038, 21.891], [9.099, 8.328, 23.839], [5.411, 4.401, 20.211], [6.148, 2.046, 19.481], [8.332, 2.638, 15.933], [5.604, 0.634, 23.893], [2.766, 1.376, 16.184], [4.258, 3.57, 18.022], [0.77, 6.857, 18.976], [3.994, 2.709, 19.786], [9.823, 1.087, 16.396], [0.347, 5.563, 22.083], [3.847, 7.038, 23.467], [1.146, 0.285, 16.968], [9.1, 9.695, 22.361], [4.664, 5.486, 18.367], [7.013, 8.03, 18.954], [1.955, 9.379, 20.25], [7.298, 5.795, 16.441], [8.84, 7.39, 19.477], [9.097, 5.886, 23.9], [0.348, 1.781, 23.47], [5.6, 9.699, 22.364], [1.273, 9.632, 15.289], [5.599, 5.89, 23.896], [7.211, 4.169, 15.145], [6.85, 5.839, 18.588], [2.19, 3.65, 20.186], [7.352, 0.313, 22.072], [5.598, 3.076, 23.844], [9.1, 3.072, 23.852], [2.098, 9.702, 22.361], [2.096, 8.329, 23.833], [0.348, 8.289, 21.88], [7.35, 7.035, 23.469], [0.348, 0.316, 22.075], [9.099, 4.445, 22.378], [7.358, 3.036, 21.891], [5.595, 8.33, 23.839], [0.034, 7.969, 13.602], [3.85, 8.29, 21.881], [0.316, 4.049, 18.093], [7.343, 3.732, 19.535], [4.894, 7.741, 18.689], [3.892, 0.814, 19.198], [7.501, 0.601, 19.903], [9.141, 4.549, 20.175], [7.354, 8.285, 21.883], [3.848, 5.562, 22.084], [1.075, 1.28, 18.723], [3.852, 0.316, 22.077], [5.599, 4.45, 22.375], [2.101, 3.075, 23.844], [5.196, 6.023, 16.48], [9.067, 9.839, 20.306], [7.246, 1.031, 15.969], [0.347, 7.037, 23.466], [7.841, 3.74, 17.599], [3.812, 9.373, 19.562], [9.098, 0.629, 23.89], [9.356, 5.845, 16.54], [7.351, 5.562, 22.083], [2.096, 4.448, 22.373], [3.851, 3.038, 21.888], [9.93, 0.444, 13.249], [7.084, 4.97, 11.248], [5.016, 0.947, 16.956], [7.522, 7.903, 17.038], [8.796, 2.086, 19.63], [4.986, 3.354, 12.17], [9.219, 9.249, 12.591], [10.262, 9.354, 17.723], [7.304, 10.056, 18.203], [5.085, 8.886, 15.493], [3.285, 3.708, 15.006], [2.981, 9.359, 17.648], [2.482, 8.656, 13.045], [4.954, 5.115, 14.019], [1.51, 4.984, 16.033], [6.352, 8.463, 14.022], [8.521, 9.866, 16.497], [7.217, 10.041, 12.41], [9.14, 5.567, 13.65], [3.693, 7.78, 16.602]]}, "structure_after_r2SCAN": {"cell_angstrom": [10.5, 10.5, 29.0], "elements": "O O O O O Si Si O Si Si Si Si O O O O O O Si O O O Si O Si Si O Si Si O O O O O O Si O O O O Si O O O O Si Si Si O O O Si Si Si O O O O O O O Si O O O Si O O Si Si O O Hf Hf O Hf Hf O Hf O O O O O Hf O O O O Hf O O Hf Hf Hf Hf Hf O Hf O O Hf Hf O O O O O O O O Hf O O Hf O Hf O O O O O Hf O O Hf O O O O O Hf O O O O Hf O Hf O O O Hf O O O Sr O O O Zr O O O O O O Sr Sr Zr Zr O Sr Zr", "tags": "11100010101011010011110001001100010111001110101101010011110111000111000021212112221112111112212111112221211122222222222121111112212221112112122211111111111111111111", "positions_angstrom": [[7.352, 0.48, 9.826], [0.951, 7.974, 9.293], [4.933, 7.645, 12.656], [3.056, 2.138, 5.222], [9.836, 2.84, 7.515], [6.588, 8.017, 8.472], [7.64, 6.515, 10.737], [6.633, 6.939, 7.268], [2.569, 8.218, 9.157], [5.746, 5.693, 6.78], [6.338, 3.466, 11.199], [9.728, 3.36, 5.96], [9.392, 9.569, 10.501], [3.886, 1.435, 13.682], [7.892, 8.933, 8.317], [8.94, 6.494, 9.732], [4.562, 0.267, 6.389], [6.863, 2.815, 7.455], [3.432, 7.698, 12.081], [1.306, 1.987, 14.097], [7.289, 2.25, 11.72], [6.47, 7.262, 9.906], [1.737, 2.535, 6.056], [1.404, 1.349, 7.132], [3.181, 6.99, 6.635], [0.078, 6.616, 9.637], [0.522, 5.616, 8.464], [4.098, 9.515, 7.256], [10.396, 1.967, 13.334], [2.88, 6.205, 17.524], [2.936, 9.624, 8.408], [5.341, 8.984, 8.145], [10.031, 4.957, 6.086], [1.892, 4.108, 10.868], [1.696, 6.51, 6.234], [1.387, 2.564, 10.842], [2.74, 1.779, 11.325], [2.241, 7.208, 15.043], [3.284, 7.019, 8.27], [5.412, 4.876, 8.141], [2.787, 2.162, 14.693], [0.766, 1.879, 9.52], [3.316, 8.208, 10.57], [1.871, 3.975, 6.824], [2.97, 6.119, 12.174], [6.883, 3.196, 5.86], [1.562, 5.287, 11.965], [1.443, 8.366, 14.161], [3.531, 8.483, 6.133], [0.129, 2.535, 11.845], [0.426, 2.668, 5.1], [4.141, 1.818, 12.124], [5.512, 3.273, 8.255], [0.095, 1.511, 8.087], [8.234, 9.09, 14.506], [8.053, 7.31, 12.076], [0.5, 6.219, 11.143], [0.938, 4.933, 13.372], [6.562, 4.777, 5.731], [6.885, 6.65, 14.455], [9.392, 2.95, 14.137], [8.59, 10.098, 9.189], [9.449, 0.382, 7.99], [4.343, 6.039, 6.055], [8.344, 2.953, 5.252], [6.783, 0.704, 11.329], [5.711, 2.982, 9.799], [5.152, 0.768, 11.43], [0.892, 5.282, 6.926], [4.426, 1.811, 6.013], [4.299, 2.592, 7.436], [5.72, 2.302, 5.165], [7.17, 1.62, 23.235], [0.182, 2.722, 19.427], [1.917, 0.477, 23.654], [9.638, 5.613, 18.327], [3.669, 1.627, 23.234], [5.669, 9.555, 20.03], [-0.046, 8.454, 19.402], [1.914, 5.73, 23.662], [0.166, 2.88, 21.656], [8.917, 8.17, 23.604], [5.239, 4.29, 19.996], [5.985, 1.966, 19.206], [8.24, 2.592, 15.76], [5.422, 0.477, 23.658], [2.702, 1.354, 16.097], [4.053, 3.556, 17.8], [0.636, 6.742, 18.71], [3.807, 2.636, 19.527], [9.741, 1.034, 16.24], [0.164, 5.406, 21.848], [3.664, 6.88, 23.232], [1.068, 0.244, 16.808], [8.917, 9.538, 22.125], [4.541, 5.432, 18.194], [6.917, 7.971, 18.81], [1.792, 9.251, 20.017], [7.189, 5.743, 16.275], [8.725, 7.229, 19.298], [8.914, 5.728, 23.665], [0.166, 1.623, 23.235], [5.418, 9.542, 22.129], [1.22, 9.603, 15.138], [5.416, 5.733, 23.661], [7.112, 4.116, 14.966], [6.701, 5.754, 18.419], [2.009, 3.57, 19.977], [7.169, 0.155, 21.837], [5.416, 2.919, 23.609], [8.918, 2.915, 23.617], [1.916, 9.544, 22.126], [1.914, 8.172, 23.598], [0.166, 8.132, 21.645], [7.167, 6.878, 23.234], [0.166, 0.159, 21.839], [8.916, 4.288, 22.142], [7.176, 2.878, 21.656], [5.413, 8.173, 23.604], [0.042, 7.932, 13.454], [3.668, 8.132, 21.646], [0.174, 3.92, 17.867], [7.186, 3.643, 19.323], [4.81, 7.7, 18.478], [3.74, 0.736, 18.99], [7.319, 0.525, 19.7], [8.998, 4.42, 19.96], [7.172, 8.127, 21.648], [3.666, 5.405, 21.849], [0.953, 1.184, 18.582], [3.67, 0.158, 21.842], [5.417, 4.293, 22.14], [1.919, 2.918, 23.609], [5.084, 5.981, 16.299], [8.839, 9.669, 20.056], [7.175, 0.979, 15.759], [0.165, 6.88, 23.231], [7.744, 3.689, 17.417], [3.657, 9.302, 19.35], [8.916, 0.472, 23.655], [9.249, 5.76, 16.324], [7.169, 5.404, 21.848], [1.914, 4.291, 22.138], [3.669, 2.88, 21.652], [9.88, 0.452, 13.143], [7.065, 4.954, 11.218], [4.964, 0.737, 16.741], [7.463, 7.827, 16.906], [8.637, 1.976, 19.413], [4.96, 3.314, 12.136], [9.21, 9.228, 12.524], [10.173, 9.286, 17.538], [7.136, 10.0, 17.99], [5.079, 8.893, 15.371], [3.234, 3.677, 14.853], [2.9, 9.303, 17.436], [2.494, 8.69, 12.948], [4.891, 5.11, 13.882], [1.456, 4.925, 15.911], [6.338, 8.444, 13.904], [8.446, 9.817, 16.364], [7.188, 10.008, 12.345], [9.129, 5.561, 13.591], [3.658, 7.726, 16.425]]}, "run_times": ["melt and quench of 2 cells with the learned potential PET-MAD, 64 runs (164 atoms): 3,184 to 4,962 s each on 4 vCPUs (AMD EPYC, Intel Xeon).", "r²SCAN relaxation, 128 runs (164 atoms): 120 to 1,260 s each on 16 vCPUs (AMD EPYC, Intel Xeon).", "HSE06 single point, 4 runs (164 atoms): 461 to 1,024 s each on 16 vCPUs (AMD EPYC, Intel Xeon)."]}